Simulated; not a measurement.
{"step": "Si2H6* → 2 SiH3*", "covered_by": "acac*, 5 in the cell, or 3.1 a nm²", "abbreviations": {"acac": "acetylacetonate, C5H7O2"}, "face": "Ir(111)", "about": "Part of a network of reactions for the thermal atomic layer deposition of Ir on itself. In rev-vdW-DF2's tests of this slab with Cl, CO and an adatom, a finer k-mesh than the energies' moved an energy of adsorption by up to 0.02 eV (1.0%), a wider cell (where the site was the same) by 0.05 eV (2.3%), and more held layers by 0.06 eV (2.9%), where the percentages are of those energies' mean size.", "method": "Plane-wave PAW DFT in our DFT code. rev-vdW-DF2 made the structures and vibrations, from starts that learned potentials proposed, and r²SCAN+rVV10, optB88-vdW and RPBE are single points on those structures. optB88-vdW is close kin to rev-vdW-DF2, so their agreement shows little. RPBE has no dispersion, so it binds large fragments too weakly, to the slab and to each other. A star marks what is adsorbed. Energies are electronic, with no zero-point energy unless they say so. PET-MAD ran with D3 dispersion. The slab is Ir150, with its lowest 100 atoms held, in a cell of 1.61 nm² by 30 Å, with a dipole correction. Its k-mesh is 2×2 shifted for structures and 3×3 shifted for energies, which are extrapolated from a Gaussian smearing of 0.2 eV. Each energy had a search for lower electronic states. rev-vdW-DF2's also tested for a magnet, and the other methods have spin only where it found one. In a bond or a structure the slab's atoms are marked (s) and the layer's (l), and z is from the slab's highest atom under the layer alone. Atoms count as bonded within 1.22 times the sum of their covalent radii plus 0.1 Å, and hollows of different stacking aren't told apart. Wavenumbers are with the slab held still, so by the reduced mass the stretch of a bond to one of its atoms is too low, by up to about half where that atom is much the lighter. The layer is held still too, so the stretch of a heavy atom's bond to one of its light atoms can be several times too low. The layer's copies are spectators, and whatever the equation names is added to them. Every structure has that same count, which stay whole on the slab but are arranged anew, and its energy is taken against the layer alone, as its own search arranged it, which needn't be the lowest way. What is added can squeeze the spectators into the rest of a small cell, which can cost more than on a wide face at this coverage. Only a metal atom that is added, bare or in a complex, may bond to spectators, and not if one of its ligands is their like. Any other bond to one counts as another species, and so as another step. Whether such a layer would form, or last at a process's temperature, isn't tested here. Each reactant and product is at its lowest found, in a cell of its own with the whole layer. But Si2H6* was sought by landing the free molecule, so a lower form may lie behind a barrier. A path may pass through such a form, and the values still count from the given one.", "the_layer_alone_in_rev-vdW-DF2": {"copies_by_their_bonds": {"C to 1 Ir; O to 1 Ir (×2)": 3, "C to 1 Ir (×2); O to 1 Ir (×2)": 2}}, "search": "The learned potential PET-MAD began 36 scans and 80 guesses with the bonds half made, and refined the lowest. DFT tried 2 of its lowest paths, and a lower one may exist. Moves between sites, of the spectators too, are taken to be faster than the step.", "known_errors": ["Against 15 barriers of small molecules on Ru, Rh, Ir and NiAl, derived from measurements (three are those of functionals that match molecular beams, one of them RPBE), the mean absolute error was 0.41 eV (46% of the mean size) in rev-vdW-DF2, 0.50 (55%) in r²SCAN+rVV10, 0.35 (39%) in optB88-vdW and 0.16 (18%) in RPBE. On average rev-vdW-DF2 put the 7 from the gas 0.56 eV (77%) too low, the 5 splittings on the surface 0.29 eV (31%) too low and the 3 recombinations 0.28 eV (22%) too high. In rev-vdW-DF2, 29 differences between them of over 0.2 eV (0.87 on average) were 58% off, and 86% had the right sign. So rev-vdW-DF2 missed our pass mark (0.2 eV and 25%, with differences under 50% off and 85% right in sign). RPBE met it. Trends between faces are barely tested. No measured case had a halogen, a precursor or a large ligand, or was on Mo or a silicide.", "That check is of clean faces. Among spectators only two values were checked, water's binding among O on Ru and CO's barrier to burning among O on Rh (with 0.44 of a layer, against the measured 0.5), and the mean absolute error was 0.18 eV (20% of the mean size) in rev-vdW-DF2, 0.33 (37%) in r²SCAN+rVV10, 0.18 (21%) in optB88-vdW and 0.27 (30%) in RPBE. These are too few for a pass.", "A lower arrangement may exist. A fragment that is no step's reactant has seldom had such a start.", "Of 161 random states and tops on covered faces, a search twice as long from another seed found one lower by over 0.1 eV for 29 (18%), by 1.12 eV at most, and only a higher one for 25. It found one for 1 of the 2 that had none.", "In 14 random cases with no spin in the narrower cells, VASP's r²SCAN+rVV10 gave the saddles' heights over their two ends within 0.008 eV of this program's on average (1.0% of their mean size), and 0.04 eV at worst."], "outcome": "On the lowest proposed path DFT couldn't converge this step's saddle, so the barrier is only an estimate, which may be too high or too low. The top is no stationary point: DFT relaxed it with its reacting coordinates held where PET-MAD's path was highest, and with springs on any other bond within the adsorbate that was about to part. ", "reaction_energy_eV": {"covered": {"rev-vdW-DF2": -3.19, "r²SCAN+rVV10": -4.05, "optB88-vdW": -2.3, "RPBE": -1.25, "range": "2.80 eV, 104% of their mean size (1.75 eV without RPBE)", "signs": "agree"}}, "in_rev-vdW-DF2": {"apart": {"Si2H6*": "it lies clear of the slab", "SiH3*": "Si to 3 Ir; H to 1 Ir (×2)"}, "at_the_top": {"bonds_to_the_slab_Å": {"H7–Ir(s)": [1.88]}, "own_bonds_Å": {"Si1–H2": 1.5, "Si1–H3": 1.49, "Si1–H4": 1.5, "Si1–Si5": 2.34, "Si5–H6": 1.5, "Si5–H7": 1.58, "Si5–H8": 1.5}, "bader_charge_e": 0.04, "bader_charges_e": {"Si1": 1.86, "H2": -0.65, "H3": -0.66, "H4": -0.65, "Si5": 1.91, "H6": -0.63, "H7": -0.52, "H8": -0.62}, "work_function_eV": {"the_layer_alone": 3.24, "with_it": 3.32}, "wavenumbers_cm-1": "74i 74 92 96 124 216 270 404 427 460 541 639 731 833 872 911 919 1000 1499 2071 2100 2112 2127 2175", "to_the_nearest_spectators_Å": ["H3–H(l) 2.03", "Si1–H(l) 2.69", "Si5–H(l) 2.96"], "structure_Å": "Si1 0.00 0.00 4.80; H2 0.38 1.21 5.60; H3 1.22 -0.85 4.67; H4 -0.99 -0.77 5.62; Si5 -1.15 0.73 2.90; H6 -1.96 1.78 3.60; H7 -0.31 1.50 1.80; H8 -2.04 -0.35 2.37; Ir(s) -0.53 1.54 -0.06; H(l) 2.53 -2.32 4.21; H(l) 1.91 0.76 3.08; H(l) -1.37 3.66 2.57"}}, "notes": ["Some of the clean face's values are from a cell of another width.", "In RPBE the reactant lies above the free molecule at this structure, so barriers and rates from that state mean little there."], "doubts": ["The barrier to getting through the layer from the gas has no estimate here, and may be what limits this step.", "Some of these results are doubtful; see the notes after them."], "notes_on_the_results": {"doubts": ["On PET-MAD 13 of 56 starts of Si2H6* broke up, so it may split where it reaches the slab, as most of those starts put it in a ready hole in the layer. Its state is only the lowest that stayed whole."]}, "run_times": ["a search for a fragment's layers with the learned potential PET-MAD (276 atoms): 7,503 s on 16 vCPUs (AMD EPYC).", "anneals by molecular dynamics, and relaxations with a learned potential, and not DFT (220 atoms): 168 s on one shared H100.", "relaxations with a learned potential, and not DFT (220 atoms): 5 s on one shared H100.", "rev-vdW-DF2 relaxation of a slab in our DFT code, 5 runs (220 atoms): 433 to 3,368 s each on 16 vCPUs (AMD EPYC, Intel Xeon).", "a run of our DFT code that needed more memory (220 atoms): 724 s on 32 vCPUs (AMD EPYC).", "rev-vdW-DF2 single point on a slab in our DFT code, with a search for lower electronic states (220 atoms): 925 s on 60 vCPUs (Intel Xeon).", "a search for a fragment's poses with the learned potential PET-MAD (158 atoms): 569 s on 16 vCPUs (AMD EPYC).", "a search for a fragment's poses among spectators with the learned potential PET-MAD (228 atoms): 1,217 s on 16 vCPUs (Intel Xeon).", "a search for a step's saddles with the learned potential PET-MAD (228 atoms): 14,131 s on 16 vCPUs (Intel Xeon).", "rev-vdW-DF2 search for a saddle and its ends in our DFT code, with the learned potential PET-MAD choosing the steps (228 atoms): 12,832 s on 16 vCPUs (Intel Xeon).", "rev-vdW-DF2 single point on a slab in our DFT code, with a search for lower electronic states, 2 runs (220 to 228 atoms): 1,048 to 3,268 s each on 32 vCPUs (AMD EPYC, Intel Xeon).", "r²SCAN+rVV10 single point on a slab in our DFT code, with a search for lower electronic states, 2 runs (220 to 228 atoms): 532 to 657 s each on 32 vCPUs (AMD EPYC).", "optB88-vdW single point on a slab in our DFT code, with a search for lower electronic states, 2 runs (220 to 228 atoms): 160 to 193 s each on 32 vCPUs (AMD EPYC, Intel Xeon).", "RPBE single point on a slab in our DFT code, with a search for lower electronic states, 2 runs (220 to 228 atoms): 128 to 248 s each on 32 vCPUs (AMD EPYC, Intel Xeon).", "rev-vdW-DF2 single point on a slab in our DFT code, with a search for lower electronic states (220 atoms): 176 s on 16 vCPUs (AMD EPYC).", "rev-vdW-DF2 force constants of an adsorbate by finite differences in our DFT code, 2 runs (228 atoms): 2,490 to 3,053 s each on 16 vCPUs (Intel Xeon)."]}